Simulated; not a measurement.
{"formula": "ZnSiP2", "space_group": "I-42d", "property": "piezoelectric response", "method": {"name": "r²SCAN, from the Berry phases and stresses of strained cells, the Born charges and the vibrations at Γ, at 0 K", "program": "dft", "known_error": "In our tests of r²SCAN on three crystals like wurtzite, d₃₃ was 2 to 20% from the measured one, and a soft crystal's coefficients, or those whose electrons' and atoms' parts largely cancel, can be much further off."}, "notes": ["The coefficients are the independent ones of one domain, in Voigt's notation, with x along a and y in the plane of a and b. e is for a held strain, and d for a free crystal.", "The remaining notes are on the crystal's structure and ground state.", "The gap in r²SCAN is typically 20 to 30% too narrow, by our tests."], "caution": "Some of these results are doubtful; see the notes after them.", "structure": {"cell": {"a": 5.377, "c": 10.466}, "sites": [["Zn", "4a", 0, 0, 0], ["Si", "4b", 0, 0, 0.5], ["P", "8d", 0.2668, 0.25, 0.125]], "relaxed_in": "r²SCAN", "starting_structure": "a calculated one from the Open Quantum Materials Database"}, "values": {"largest_longitudinal_e_C_per_m2": 0.05, "largest_longitudinal_d_pC_per_N": 0.3, "largest_shear_d_pC_per_N": 1.3, "size_of_hydrostatic_d_pC_per_N": 0.0, "largest_longitudinal_g_mV_m_per_N": 3.2, "largest_thickness_coupling_k2_percent": 0.0, "largest_shear_thickness_coupling_k2_percent": 0.0, "largest_clamped_film_e31f_C_per_m2": 0.1, "largest_harvesting_figure_GPa": 0.1, "e_C_per_m2": {"e14": -0.01, "e36": -0.1}, "d_pC_per_N": {"d14": -0.2, "d36": -1.3}, "elastic_constants_GPa": {"C11": 150, "C12": 62.6, "C13": 68.2, "C33": 148, "C44": 77.6, "C66": 75.2}}, "ground_state": {"method": "r²SCAN", "program": "dft", "energy_above_hull_meV_per_atom": 0, "magnetic_order": "none"}, "notes_on_the_results": {"notes": ["The longitudinal e is largest in size along (x, y, z) = (0.58, 0.58, 0.58), at −0.05 C/m². Of that, −0.77 comes from the electrons with the atoms held, and +0.72 from the atoms' shifts.", "A plate's most nearly longitudinal thickness vibration has a coupling k² of under 0.1%, however the plate is cut. A shear thickness vibration's k² is under 0.1% in any cut.", "In a film that its substrate holds in the plane, the transverse coefficient e₃₁,f, which is the charge on its faces for a stretch in the plane, is up to 0.10 C/m² in size, with the film's normal along c. The harvesting figure e₃₁,f²/ε is up to 0.1 GPa, with the normal along c, where the film's relative permittivity is 11.3.", "In size, the largest longitudinal d is 0.3 pC/N, along (x, y, z) = (0.58, 0.58, 0.58). The largest voltage coefficient g of a plate with electrodes on its faces, which is d over the free crystal's permittivity, both along its normal, is 3.2 mV m/N, along (x, y, z) = (0.58, 0.58, 0.58). The largest shear coefficient of any cut is 1.3 pC/N in size, with the field along c, and the shear in the plane normal to the field. The crystal isn't polar, so an equal pressure on all sides gives no polarisation.", "The electrons' and the atoms' parts largely cancel, so e and the figures that follow from it are rough."]}, "run_times": {"this_property": ["r²SCAN DFPT Γ-point phonons, permittivity and Born charges with their ground state (8 atoms, 5×5×5 k-mesh, 6×6×6 k-mesh for the field's response in a reduced basis): 58 s on 16 vCPUs (AMD EPYC).", "r²SCAN single point with Berry-phase polarisation, 5 runs (8 atoms, 6×6×6 k-mesh): 8 to 38 s each on 4 vCPUs (AMD EPYC), summing to 79 s.", "Together these used 21 vCPU-minutes."]}}